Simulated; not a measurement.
{"formula": "Au5Si2Te7", "space_group": "C2", "property": "Mössbauer parameters", "of": {"nucleus": "197Au"}, "method": {"name": "r²SCAN+rVV10", "program": "dft", "known_error": "Those of linear gold(I) were 11 to 38% too small, and those of square-planar gold(III) up to 1.9 mm/s off, most of all where the measured one is near zero."}, "notes": ["Spin–orbit coupling is left out, which can move the gradients at and beside Au and Te. In our tests it moved some heavy elements' by next to nothing, and Bi's in Bi₂Se₃ by over half."], "caution": "The crystal's structure or ground state is in some doubt; see the notes after the results.", "structure": {"cell": {"a": 13.594, "b": 6.287, "c": 9.602, "beta": 98.26}, "sites": [["Au", "2a", 0, 0, 0], ["Au", "4c", 0.1406, 0.0393, 0.4366], ["Au", "4c", 0.202, 0.5342, 0.1381], ["Si", "4c", 0.0729, 0.512, 0.7141], ["Te", "2b", 0, 0.7547, 0.5], ["Te", "4c", 0.0631, 0.276, 0.2142], ["Te", "4c", 0.1444, 0.7684, 0.9086], ["Te", "4c", 0.216, 0.2912, 0.6497]], "relaxed_in": "r²SCAN+rVV10", "starting_structure": "a guess, made by putting other elements into a known structure and scaling its cell"}, "values": {"sites": {"Au1": {"isomer_shift_mm_per_s": null, "quadrupole_splitting_mm_per_s": 1.37, "Vzz_1e21_V_per_m2": 12.9, "asymmetry": 0.16, "Vzz_axis": "at 71° to its shortest bond (to Te)"}, "Au2": {"isomer_shift_mm_per_s": null, "quadrupole_splitting_mm_per_s": 0.69, "Vzz_1e21_V_per_m2": 6.35, "asymmetry": 0.43, "Vzz_axis": "at 78° to its shortest bond (to Te)"}, "Au3": {"isomer_shift_mm_per_s": null, "quadrupole_splitting_mm_per_s": 0.99, "Vzz_1e21_V_per_m2": 9.19, "asymmetry": 0.28, "Vzz_axis": "at 82° to its shortest bond (to Te)"}}}, "ground_state": {"method": "r²SCAN+rVV10", "program": "dft", "energy_above_hull_meV_per_atom": 95, "magnetic_order": "none"}, "notes_on_the_results": {"notes": ["The parameters are for atoms at rest. Velocities are for the γ ray of 77.3 keV. The splitting has the sign of eQVzz, for the ground level's tabulated quadrupole moment Q of +547 mb (Stone, IAEA, INDC(NDS)-0833, 2021). A site's number counts its element's sites in the structure's order.", "At Au1 the isomer shift comes out as +0.17 mm/s.", "At Au2 the isomer shift comes out as −0.01 mm/s.", "At Au3 the isomer shift comes out as +0.14 mm/s.", "By Löwdin's projections in the DFT code, Au1's d orbitals hold 9.76 electrons, and dxy + dx²−y² − (dxz + dyz)/2 − dz² is −0.01, with z along the axis of Vzz; Au2's d orbitals hold 9.77 electrons, and dxy + dx²−y² − (dxz + dyz)/2 − dz² is −0.02, with z along the axis of Vzz; Au3's d orbitals hold 9.76 electrons, and dxy + dx²−y² − (dxz + dyz)/2 − dz² is −0.01, with z along the axis of Vzz. These counts move charge from anions to cations, so they compare only between sites with like neighbours, and to about 0.03 electron. A positive imbalance makes Vzz more positive, but uneven p orbitals, which aren't counted, often outweigh it.", "The isomer shift is against a source in Pt, from the density at the nucleus by a straight line that is fitted to the measured shifts of 12 sites. It misses those by nearly a fifth of their range, so the shift isn't given as a value.", "The remaining notes are on the crystal's structure and ground state.", "The crystal's relaxation moved far from the starting structure."]}, "run_times": {"this_property": ["r²SCAN+rVV10 single point with electric field gradients (14 atoms, 480 k-points): 65 s on 16 vCPUs (Intel Xeon).", "r²SCAN+rVV10 single point with electric field gradients on a coarser k-mesh as a check (14 atoms, 240 k-points): 6.5 min on 4 vCPUs (Intel Xeon).", "r²SCAN+rVV10 single point (14 atoms, 240 k-points): 1.7 min on 16 vCPUs (Intel Xeon).", "Together these used 70 vCPU-minutes."]}}